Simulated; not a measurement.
{"formula": "AsP3", "space_group": "Cm", "property": "Seebeck coefficient against doping and temperature", "of": {"carriers": "electrons"}, "method": {"name": "Boltzmann equation at a constant relaxation time, on HSE06's bands with spin–orbit coupling, as our own script fitted them to its levels and r²SCAN's", "program": "The DFT code and BoltzTraP2 26.3.1", "known_error": "In our tests on 16 doped crystals with gaps under 1 eV in r²SCAN, it missed 66 measured coefficients by 20 μV/K in the median, and nine in ten by under 70."}, "notes": ["BoltzTraP2 interpolated the bands from 636 k-points that symmetry leaves distinct, and misses further points near the edges by about 1 meV.", "The undoped values hang on the gap, and the coefficient above all on the assumption that electrons and holes have the same relaxation time. At 300 K they hold only for a perfect crystal, since a real one's defects can outnumber so few carriers. At 300 K the coefficient can be tens of μV/K off, since the sums count no state over 18 kT from the Fermi level.", "Each mass is that of one parabolic band with as many electrons and the same conductivity or Seebeck coefficient. Those are of the electrons alone, and count the undoped crystal's own among them.", "The values without an axis are for grains of all orientations side by side. In so low a symmetry the axes are the conductivity's principal ones, which are found anew at each doping and temperature.", "While one sign of carrier conducts, the coefficient depends on how the relaxation time changes with energy, and not on its length. The second set of values has scattering in proportion to the density of states, which in doped crystals missed measurements by more, nearly always falling short, and sometimes had the wrong sign.", "Doping only moves the Fermi level in the static crystal's bands, which is crude at 10²¹ per cm³. Phonon drag and polarons are left out, and whether the crystal can be so doped or so heated isn't calculated."], "caution": "The crystal's structure or ground state is in some doubt; see the notes after the results.", "values": {"net_doping_per_cm3": [1e+18, 1e+19, 1e+20, 1e+21], "seebeck_coefficient_microvolt_per_K": {"300 K": [-490, -297, -133, -41], "600 K": [-512, -403, -218, -78], "900 K": [-204, -379, -272, -110]}, "seebeck_coefficient_with_scattering_by_density_of_states_microvolt_per_K": {"300 K": [-404, -218, -78, -21], "600 K": [-440, -324, -150, -40], "900 K": [-114, -294, -201, -61]}, "seebeck_coefficient_by_axis_microvolt_per_K": {"best conducting": {"300 K": [-490, -297, -133, -42], "600 K": [-576, -404, -219, -83], "900 K": [190, -440, -276, -119]}, "second": {"300 K": [-492, -299, -134, -40], "600 K": [-576, -405, -218, -73], "900 K": [-441, -433, -269, -100]}, "third": {"300 K": [-488, -295, -132, -40], "600 K": [-262, -397, -217, -76], "900 K": [-428, -162, -266, -107]}}, "conductivity_over_relaxation_time_1e18_per_ohm_m_s": {"300 K": [0.11, 1.1, 10, 90], "600 K": [0.12, 1.0, 9.9, 88], "900 K": [0.66, 1.2, 9.4, 84]}, "conductivity_over_relaxation_time_by_axis_1e18_per_ohm_m_s": {"best conducting": {"300 K": [0.14, 1.4, 13, 120], "600 K": [0.15, 1.3, 13, 110], "900 K": [0.73, 1.4, 12, 110]}, "second": {"300 K": [0.13, 1.3, 13, 110], "600 K": [0.14, 1.2, 12, 110], "900 K": [0.64, 1.4, 11, 99]}, "third": {"300 K": [0.054, 0.53, 5.1, 44], "600 K": [0.074, 0.5, 4.9, 43], "900 K": [0.6, 0.75, 4.6, 41]}}, "undoped_seebeck_coefficient_microvolt_per_K": {"300 K": -314, "600 K": -200, "900 K": -159}, "undoped_seebeck_coefficient_with_scattering_by_density_of_states_microvolt_per_K": {"300 K": -488, "600 K": -168, "900 K": -71}, "undoped_seebeck_coefficient_by_axis_microvolt_per_K": {"best conducting": {"300 K": 564, "600 K": 316, "900 K": 230}, "second": {"300 K": -964, "600 K": -562, "900 K": -429}, "third": {"300 K": -954, "600 K": -558, "900 K": -418}}, "undoped_conductivity_over_relaxation_time_1e18_per_ohm_m_s": {"300 K": 9.8e-05, "600 K": 0.059, "900 K": 0.63}, "undoped_conductivity_over_relaxation_time_by_axis_1e18_per_ohm_m_s": {"best conducting": {"300 K": 0.00012, "600 K": 0.073, "900 K": 0.77}, "second": {"300 K": 8.8e-05, "600 K": 0.054, "900 K": 0.58}, "third": {"300 K": 8.2e-05, "600 K": 0.051, "900 K": 0.55}}, "undoped_carriers_of_each_sign_per_cm3": {"300 K": 590000000000000.0, "600 K": 3.7e+17, "900 K": 4.2e+18}, "fermi_level_above_the_conduction_band_bottom_eV": {"300 K": [-0.07, -0.01, 0.08, 0.29], "600 K": [-0.21, -0.09, 0.04, 0.28], "900 K": [-0.26, -0.19, -0.01, 0.27]}, "conductivity_mass_in_electron_masses": {"300 K": [0.26, 0.26, 0.27, 0.31], "600 K": [0.28, 0.28, 0.28, 0.32], "900 K": [0.3, 0.3, 0.3, 0.34]}, "seebeck_mass_in_electron_masses": {"300 K": [0.98, 1.0, 1.1, 1.4], "600 K": [1.2, 1.2, 1.2, 1.3], "900 K": [1.2, 1.2, 1.3, 1.3]}, "highest_power_factor_over_relaxation_time_1e10_W_per_m_K2_s": {"300 K": 19, "600 K": 60, "900 K": 110}, "doping_at_that_power_factor_per_cm3": {"300 K": 2e+20, "600 K": 4e+20, "900 K": 6e+20}, "seebeck_coefficient_at_that_power_factor_microvolt_per_K": {"300 K": -91, "600 K": -124, "900 K": -138}, "with_a_coefficient_of_at_least_100_microvolt_per_K": {"highest_power_factor_over_relaxation_time_1e10_W_per_m_K2_s": {"300 K": 19}, "doping_at_that_power_factor_per_cm3": {"300 K": 2e+20}, "seebeck_coefficient_at_that_power_factor_microvolt_per_K": {"300 K": -102}}, "gap_of_these_bands_eV": 0.55}, "structure": {"cell": {"a": 10.968, "b": 3.35, "c": 5.804, "beta": 121.92}, "sites": [["As", "2a", 0, 0, 0], ["P", "2a", 0.1423, 0, 0.8021], ["P", "2a", 0.5143, 0, 0.5098], ["P", "2a", 0.6437, 0, 0.3128]], "relaxed_in": "r²SCAN+rVV10", "starting_structure": "a calculated one from the Alexandria database"}, "ground_state": {"method": "r²SCAN+rVV10", "program": "dft", "energy_above_hull_meV_per_atom": 61, "magnetic_order": "none"}, "notes_on_the_results": {"notes": ["The bands are r²SCAN's, corrected by a fit to HSE06's own levels at 73 k-points. Near the edges the fit misses a point that is left out of it by about 2 meV, on average.", "The bands have a gap of 0.55 eV, against a gap of 0.16 eV in r²SCAN with spin–orbit coupling.", "Within 0.3 eV of their bottom, the conduction bands have minima at a point near k = (0.5, 0, 0.26) (2 valleys, in one spin–orbit branch), at a point near k = (0.61, 0.38, −0.37) (4 valleys, in one spin–orbit branch), at a point near k = (0.5, 0, 0.26) (2 valleys, in one spin–orbit branch, 0.02 eV higher), at a point near k = (0.61, 0.37, −0.37) (4 valleys, in one spin–orbit branch, 0.03 eV higher) and further off at other points. Here k is in the reciprocal axes of the conventional cell. Valleys with a barrier of under 15 meV between them count as one. Where the coupling parts the spins, a valley that is named for a point may lie beside it.", "The undoped crystal's own electrons and holes change the coefficient by 10 μV/K or more up to 10¹⁸ per cm³ at 600 K and up to 10¹⁹ at 900 K, and the second set's often at heavier doping and lower temperature too. Those values hang on the gap, and on giving electrons and holes the same relaxation time.", "The highest power factor is sought among the dopings of 10¹⁷ to 10²¹ per cm³ that give the coefficient the carriers' own sign, and leave the Fermi level within 0.5 eV of the gap. At 300 K its coefficient is under 100 μV/K in size, so the carriers' own conduction of heat would leave a poor thermoelectric.", "The remaining notes are on the crystal's structure and ground state.", "In r²SCAN+rVV10, a gap as narrow as this crystal's is often half the real one, or less."]}, "run_times": {"this_property": ["r²SCAN single point, 2 runs (4 atoms): 5 s (108 k-points) and 9 s (432 k-points) on 4 vCPUs (AMD EPYC).", "r²SCAN single point with band energies, 5 runs (4 atoms, 270 k-points): from 7 s (bands at 20 k-points) to 16 s (bands at 387 k-points) on 4 vCPUs (AMD EPYC), summing to 47 s.", "r²SCAN+SOC single point with band energies, 4 runs (4 atoms, 225 k-points): from 7 s (bands at 25 k-points) to 21 s (bands at 259 k-points) on 16 vCPUs (AMD EPYC), summing to 53 s.", "r²SCAN+SOC single point with band energies, 2 runs (4 atoms, 225 k-points): 8 s (bands at 10 k-points) and 12 s (bands at 11 k-points) on 4 vCPUs (AMD EPYC).", "Gaussian-process model of a hybrid's correction to the bands, 3 runs: 1 to 2 s each on 4 vCPUs (Intel Xeon), summing to 5 s.", "HSE06+SOC single point with band energies, 2 runs (4 atoms, 72 k-points, light settings): 30 s (bands at 20 k-points) and 58 s (bands at 28 k-points) on 16 vCPUs.", "BoltzTraP2, band interpolation and Boltzmann transport (4 atoms, 6 bands, 636 irreducible k-points): 9 s on 4 vCPUs (Intel Xeon).", "BoltzTraP2, band interpolation and search for valleys (4 atoms, 6 bands, 636 irreducible k-points): 6 s on 4 vCPUs (Intel Xeon).", "Together these used 44 vCPU-minutes."]}}